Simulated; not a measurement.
{"formula": "YTaO4", "space_group": "P2_1/c", "property": "refractive index and optical absorption", "method": {"name": "r²SCAN by independent particles, moved to HSE06's gap, without excitons, local fields, phonons or spin–orbit coupling", "program": "dft", "known_error": "In our tests on 54 crystals with direct gaps over 1.2 eV, it missed the refractive index measured below the gap by 3% on average, while Abbe numbers were about a quarter too high, and absorption near the edge was often only half the measured."}, "notes": ["The onsets share the error of HSE06's gap. In our tests on 35 oxides of early transition metals to which it gave over 4 eV, HSE06's gap was always wider than the measured one, mostly an edge of absorption, by 1.0 eV on average.", "Coordinates of k are in the reciprocal axes of the conventional cell.", "The remaining notes are on the crystal's structure and ground state.", "In a wide-gap oxide of Ti, V, Nb, Ta, Mo or W, the gap in r²SCAN is typically 0 to 15% below the measured edge of absorption, by our tests."], "caution": "Some of these results are doubtful; see the notes after them.", "values": {"refractive_index_at_long_wavelengths": 2.07, "electronic_permittivity": 4.28, "refractive_index_at_589_nm": 2.11, "refractive_index_at_589_nm_by_polarisation": {"at 34° from c": 2.08, "along b": 2.12, "at 42° from a": 2.14}, "birefringence_at_long_wavelengths": 0.055, "birefringence_at_589_nm": 0.06, "abbe_number": 36, "onset_of_direct_absorption_at_1_per_μm_eV": 5.55, "onset_above_band_gap_eV": 0.14, "onset_of_direct_absorption_at_10_per_μm_eV": 5.74, "direct_absorption_at_589_nm_per_μm": 0, "efficiency_of_an_ideal_solar_cell_0.5_μm_thick_by_direct_absorption_percent": 0.0}, "structure": {"cell": {"a": 7.515, "b": 5.311, "c": 7.542, "beta": 98.26}, "sites": [["Y", "4e", 0.146, 0.2218, 0.3897], ["Ta", "4e", 0.336, 0.7295, 0.1856], ["O", "4e", 0.1112, 0.5127, 0.1705], ["O", "4e", 0.1743, 0.0014, 0.1195], ["O", "4e", 0.3317, 0.6278, 0.9365], ["O", "4e", 0.4336, 0.0976, 0.8097]], "relaxed_in": "r²SCAN", "starting_structure": "a calculated one from the Alexandria database"}, "ground_state": {"method": "r²SCAN", "program": "dft", "energy_above_hull_meV_per_atom": 21, "magnetic_order": "none"}, "notes_on_the_results": {"notes": ["Every transition is moved up by 1.08 eV, which makes the least direct gap 5.52 eV, as in HSE06. The band gap in HSE06 is 5.41 eV, and without phonons nothing is absorbed between the two.", "The transition across r²SCAN's least direct gap, at a point near k = (0, 0.2, 0), is weak: its Kane energy 2|p|²/m is 0.07 eV, as a mean over polarisations. The first transition at that point whose mean Kane energy is 1 eV or more lies 0.63 eV higher.", "The polarisations' onsets lie close together: their spread, from where one reaches 1 per μm to where all do, is 0.08 eV.", "Up to 13 eV, the mean ε₂, smoothed, has peaks of 6.2 at 7.3 eV and 5.4 at 10.4 eV.", "Spin–orbit coupling, which is left out, narrows the least direct gap by 0.07 eV, and may move the onsets by as much.", "The remaining notes are on the crystal's structure and ground state.", "The crystal lies 21 meV per atom above another structure of this formula, a measured one (COD 1535553) in space group P2/c."]}, "run_times": {"this_property": ["HSE06 single point with band energies (24 atoms, 16 k-points, bands at 5 k-points): 30 s on 16 vCPUs (AMD EPYC).", "r²SCAN single point with independent-particle optics, 2 runs (24 atoms, 54 k-points): 24 s (1 k-point for the optics, 80 empty bands) and 12 min (107 empty bands) on 4 vCPUs (AMD EPYC).", "Together these used 57 vCPU-minutes."]}}